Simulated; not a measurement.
{"formula": "TiV2Se6", "space_group": "C2/m", "property": "band gap", "method": {"name": "HSE06, without phonons or spin–orbit coupling", "program": "dft", "known_error": "In our tests HSE06 left no gap in two magnets that are measured to have one of about 1 eV or more."}, "notes": ["The calculation keeps the crystal's symmetry, so it could miss a gap that needs orbitals or charges to order, or atoms to pair.", "The remaining notes are on the crystal's structure and ground state.", "Without a U, r²SCAN+rVV10 can turn an insulating sulfide or selenide with moments into a metal, as r²SCAN did GaV₄S₈ in our tests, though most such metals had no gap in HSE06 either.", "r²SCAN+rVV10 can give a metal moments that are too large, or that the real one lacks, and can choose the wrong order."], "caution": "Some of these results are doubtful; see the notes after them.", "structure": {"cell": {"a": 16.113, "b": 3.425, "c": 7.45, "beta": 109.75}, "sites": [["Ti", "2a", 0, 0, 0], ["V", "4i", 0.3269, 0, 0.6583], ["Se", "4i", 0.167, 0, 0.0923], ["Se", "4i", 0.1664, 0, 0.5814], ["Se", "4i", 0.4959, 0, 0.7489]], "relaxed_in": "r²SCAN+rVV10", "starting_structure": "a calculated one from the Alexandria database"}, "values": {"band_gap_eV": 0.0}, "ground_state": {"method": "r²SCAN+rVV10", "program": "dft", "energy_above_hull_meV_per_atom": 15, "band_gap_eV": 0.0, "magnetic_order": "ferromagnetic", "kind_of_order_is_decided_in_this_method": false}, "notes_on_the_results": {"notes": ["Neither spin has a gap at the Fermi level in HSE06.", "HSE06's state is the lower of two that were found with the d or f orbitals filled differently, by 6 meV per atom.", "The remaining notes are on the crystal's structure and ground state.", "The magnetic order is undecided, since the lowest states are too close to rank with confidence."]}, "run_times": {"this_property": ["HSE06 single point with band energies, 2 runs (9 atoms, 80 k-points, bands at 10 k-points, spin-polarised): 77 to 99 s each on 16 vCPUs (AMD EPYC).", "PBEsol+U single point, 4 runs (9 atoms, 15 k-points, spin-polarised): 7 to 21 s each on 4 vCPUs (AMD EPYC), summing to 55 s.", "PBEsol+U search for the lowest filling of the orbitals (9 atoms, 15 k-points, spin-polarised, light settings): 2.8 min on 4 vCPUs (AMD EPYC).", "PBEsol+U single point, 2 runs (9 atoms, 15 k-points, spin-polarised): 19 to 22 s each on 4 vCPUs (AMD EPYC).", "Together these used 64 vCPU-minutes."]}}